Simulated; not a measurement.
{"formula": "VCoSb", "space_group": "F-43m", "property": "magnetic moments under pressure", "method": {"name": "r²SCAN, from cells of slightly less and more volume with the shape and atoms relaxed, at 0 K", "program": "dft", "known_error": "In our tests of r²SCAN on three strongly magnetic metals, the net moment's fall with pressure was within 12% of the measured one in two of them, but three times too small in YFe₂, and in 29 crystals whose d ln m/d ln V was 1 or more, another meta-GGA found no magnetic order in half, and typically differed by a factor of two in the rest."}, "notes": ["r²SCAN can give V, Cr or Mn moments that are too large, or that the real metal lacks, and may then make it far too soft. In one test, on ten metals in which a third or more of the atoms were of those elements and had at least 1 μB, three bulk moduli were 24 to 43% below the measured ones, and the rest within 18%.", "The values leave out spin–orbit coupling.", "The remaining notes are on the crystal's structure and ground state.", "r²SCAN puts the magnetic metals Cr, Fe and Co too low in energy beside many of their compounds, so one that has been made can seem unstable, most of all where that element is among its competing phases.", "r²SCAN can give a metal moments that are too large, or that the real one lacks, and can choose the wrong order.", "r²SCAN's large moments on V made several metals' volumes over 5% too large in our tests."], "caution": "Some of these results are doubtful; see the notes after them.", "values": {"log_moment_slope_with_log_volume": 3.88, "hydrostatic_bulk_modulus_GPa": 124}, "structure": {"cell": {"a": 5.812}, "sites": [["V", "4a", 0, 0, 0], ["Co", "4c", 0.25, 0.25, 0.25], ["Sb", "4b", 0.5, 0.5, 0.5]], "relaxed_in": "r²SCAN", "starting_structure": "a calculated one from the Materials Project"}, "ground_state": {"method": "r²SCAN", "program": "dft", "energy_above_hull_meV_per_atom": 53, "magnetic_order": "ferrimagnetic"}, "notes_on_the_results": {"notes": ["With 2% less and more volume (steps of 0.02 in ln V), and the shape and atoms relaxed, in the same magnetic order, the pressure changes by +2.64 and −2.34 GPa, which is a bulk modulus of 124 GPa.", "The integral of the spin density's size, which is 0.89 μB per atom, changes by −7.71% when squeezed and by +7.80% when stretched, so d ln m/d ln V is 3.88. The net moment doesn't change.", "Its elastic constants didn't settle whether the structure is mechanically stable, and these results are for it with its symmetry kept."]}, "run_times": {"this_property": ["r²SCAN relaxation in a fixed cell, 3 runs (3 atoms, 16×16×16 k-mesh, spin-polarised, 1 step): 8 to 9 s each on 16 vCPUs (AMD EPYC), summing to 25 s."]}}